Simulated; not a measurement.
{"property": "capture of carriers at a defect's level", "host": "Hf₀.₅Zr₀.₅O₂ in hafnia's polar orthorhombic form, with Hf and Zr in alternate (001) planes", "formula": "HfZrO4", "space_group": "Pc", "defect": "Mg on a site of Hf next to a vacancy of O", "symbol": "Mg_Hf–v_O", "level": "(+1/0)", "lies_on": "site 2 of O's 4 kinds (2 Hf and 1 Zr at a mean 2.11 Å in the crystal)", "series": ["Capture at the levels of Mg_Hf–v_O in Hf₀.₅Zr₀.₅O₂ in hafnia's polar orthorhombic form, with Hf and Zr in alternate (001) planes", "Capture at the (+1/0) level of Mg_Hf in Hf₀.₅Zr₀.₅O₂ in hafnia's polar orthorhombic form, with Hf and Zr in alternate (001) planes, alone and with a neighbouring defect", "Capture at the (+1/0) level of v_O in Hf₀.₅Zr₀.₅O₂ in hafnia's polar orthorhombic form, with Hf and Zr in alternate (001) planes, alone and with a neighbouring defect"], "method": "Every value is calculated by DFT, and not measured, in our plane-wave PAW DFT code. Each is under its method's name: the screened hybrid HSE06; DD-r²SCAN, which is r²SCAN with a share of 1/ε∞ = 0.205 of unscreened exact exchange; the middle-range hybrid HISS; or plain r²SCAN, whose gap is too narrow. The cell has 144 sites, on r²SCAN's lattice, with one mean-value k-point and smooth cutoffs centred on 510 eV (HSE06 and HISS) and 540 eV (DD-r²SCAN and r²SCAN). Each charge's start came from a search of many sites, shapes and spins in r²SCAN and HSE06, on an earlier build. HSE06 relaxed those starts. To find two states that a downhill path joins, one charge's structure is then given the other charge and relaxed. Each method relaxed both states at those spins, and followed each along the line through the minima, with closed shells kept unpolarised. Lower electronic states were searched for at both minima's structures, and not at the other points. The points take a looser SCF tolerance than the default, which moved a test's energy by under 0.2 meV. Where the carrier leaves its orbital on the defect, the difference of the two curves is extended as a straight line. Levels have Kumagai and Oba's correction (Phys. Rev. B 89, 195205), and count from that method's own band edges. The ions beyond the cell are added, as a second vibration that a point charge displaces, to the relaxation energies, Huang–Rhys factors, light, barriers and cross-sections. Cross-sections follow Alkauskas, Yan and Van de Walle (Phys. Rev. B 90, 075202), on each method's anharmonic curves. All take HSE06's electron–phonon coupling with the bands within 26 meV of the edge, uncorrected for the cell's charge, and a point charge's Sommerfeld factor at HSE06's harmonic mean mass. That analysis is by our own code. There is no spin–orbit coupling, dispersion term, vibrational entropy or narrowing of the gap by vibrations.", "lab_check": {"result": "This kind missed most of the marks that were set before it was compared with measurements. Only its levels passed. The figures are HSE06's, mostly for Si, Ge and GaN, and no gate oxide or silicon nitride was checked.", "levels": "Passed in HSE06 and DD-r²SCAN, and missed in the other two. 55 of 57 were found, and missed by 0.13 eV on average (10% of the gap), and by up to 0.67. DD-r²SCAN's missed by 0.13, HISS's by 0.18 and r²SCAN's by 0.28. Differences within a host missed by 0.14 eV, which is 90% of their mean size, though those over 0.2 eV had the right sign in 93% of pairs. The only three in oxides (Ga₂O₃ and ZnO) were all about 0.4 eV too shallow (34 to 71% of their depth). HSE06's gaps of GaN and AlN are 8% too narrow, and the other hybrids' 5 to 16% too wide. Oxides' gaps may be further off.", "relaxation_energies": "Missed. 20 were too large by 0.17 eV on average (53% of the measured mean), as an offset and not a factor, and the other hybrids' were larger still. In GaN about 0.07 eV of that comes from how the measured ones are defined. Changes within a host were good to 28%, and those over 0.1 eV had the right sign in 96% of pairs. Ten phonon energies were 37% too low, largely as they leave out the ions beyond the cell.", "light": "Missed. All 16 energies were too low, by 0.45 eV on average (17%; DD-r²SCAN's missed by 12% and HISS's by 11%) and by up to 1.3 in ZnO, though changes over 0.2 eV within a host all had the right sign. Ten widths in GaN were within 11% on average, but their order was unreliable.", "cross_sections": "Missed badly. 30 of 44 got a value. The 16 that release under three times their relaxation energy were off by a median factor of 10, and by up to 10⁵. The other 14 were off by a median factor of about 6,000, and by up to 10¹⁰ or more, nearly all too low, as were all 7 at attractive centres.", "barriers": "Missed. The cross-sections' own had a value for only 11, which missed by 0.02 eV on average, or as much as their size. Of the 16 classical barriers on the curves, 8 were under 0.1 eV, and the rest were 0.12 to 2.3 eV. So a high barrier or a small cross-section here doesn't show that the real capture is slow."}, "known_error": "A random sample, of 69 levels of 25 defects, was repeated in HSE06 in a cell about twice as large, at one k-point. In gaps over 2 eV the levels moved by 0.3% of the gap on average, the relaxation energies by 1.5% of their mean and the barriers by 5% of theirs. In narrower gaps those were 1.3%, 7% and 27%, the last mostly in a few cases. Cross-sections typically moved under twofold, but at worst by over 10⁵ (in Ge). By the later, fuller set of those repeats, about one in nine distances between the minima, and one in seven Huang–Rhys factors, moved by 10% or more. Searching 26 crossings in all coordinates changed their barriers by about 20% of their mean, and lowered 5 by over 0.1 eV. In a small cell, VASP's HSE06 repeated 172 sums of the two relaxation energies to 0.3% of their mean in the wider gaps, and to 0.5% in the narrower. In one more it ended in another electronic state, and was 55% higher. A barrier that rests on an extended curve is rough. Searching 61 defects again, with three times the random moves, found a lower state at 7 of their 183 stable charges (4%).", "definitions": "Q is the mass-weighted distance along the straight line from the higher charge's minimum (x = 0) to the lower's (x = 1). A charge's relaxation energy is its energy at the other's structure above its own minimum. Its phonon energy is from the cell's curvature along Q about that minimum, and its Huang–Rhys factor counts the phonons in its relaxation. A barrier on the curves is the least classical energy at which the two states meet, with the carrier at its band's edge. Tunnelling or a crossing off the line can make a real activation energy far lower, and a repulsive centre's field adds to it. Marcus's is (released − λ)²/4λ, for the mean relaxation energy λ, where the two are within twofold. A capture is inverted if it releases more than the final charge's relaxation energy. Light's energies are vertical ones, between the level and that band's edge. They're given where they lie in the gap and both charges keep the carrier on the defect, and don't show that it glows. A width is at half height, for a Gaussian. It takes one vibration along the line for all those in the cell, and so is narrower than they would give wherever soft and stiff ones both take part. A cross-section is for direct capture by many phonons alone, into one final structure, and is the coefficient over √(3kT/m), with the density-of-states mass. It leaves out capture through excited or hydrogen-like states, other vibrations, Auger capture and light, so a real one can be far larger. The carrier is taken to be in its band, though many oxides trap holes by themselves. A host's atom between the sites, with an empty site beside it, has sometimes just swung aside by about 1 Å, with its bonds whole. A small v is a vacancy.", "notes_with_values_in_HSE06_unless_they_name_another_method": ["In this host HSE06 traps a hole with no defect, about 0.35 eV from its band's edge. So a defect binds one only by as much as its level is deeper than that.", "Some of these results are doubtful; see the notes after them."], "band_gap_eV": {"HSE06": 5.62, "DD-r²SCAN": 6.33, "HISS": 6.49, "r²SCAN": 4.47}, "level_above_valence_band_eV": {"HSE06": 0.73, "DD-r²SCAN": 1.14, "HISS": 1.28, "r²SCAN": 0.04}, "distance_between_the_minima_u½Å": {"HSE06": 2.75, "DD-r²SCAN": 2.78, "HISS": 2.83, "r²SCAN": 2.47}, "longest_move_of_an_atom_Å": {"HSE06": 0.18, "DD-r²SCAN": 0.18, "HISS": 0.19, "r²SCAN": 0.15}, "part_of_each_relaxation_energy_from_ions_beyond_the_cell_eV": 0.29, "states": [{"charge": 1, "net_spin_μB": 1, "structure_in_HSE06": "A 3-fold site of O is empty, 2.35 Å from the Mg.", "relaxation_is_a_rough_one_from_an_extended_curve_in": "HSE06, DD-r²SCAN and r²SCAN", "relaxation_energy_eV": {"HSE06": 1.2, "DD-r²SCAN": 1.33, "HISS": 1.48, "r²SCAN": 0.8}, "phonon_energy_meV": {"HSE06": 33, "DD-r²SCAN": 34, "HISS": 35, "r²SCAN": 29}, "Huang_Rhys_factor": {"HSE06": 31.0, "DD-r²SCAN": 34.0, "HISS": 38.0, "r²SCAN": 21.0}}, {"charge": 0, "net_spin_μB": 0, "structure_in_HSE06": "One Mg lies 0.32 Å from a 7-fold site of Hf, with 6 O at 2.03 to 2.45 Å. A 3-fold site of O is empty, 2.34 Å from the Mg.", "relaxation_energy_eV": {"HSE06": 1.41, "DD-r²SCAN": 1.47, "HISS": 1.56, "r²SCAN": 1.18}, "phonon_energy_meV": {"HSE06": 37, "DD-r²SCAN": 38, "HISS": 39, "r²SCAN": 36}, "Huang_Rhys_factor": {"HSE06": 34.0, "DD-r²SCAN": 35.0, "HISS": 36.0, "r²SCAN": 28.0}}], "electron_capture": {"reaction": "Mg_Hf–v_O(+1) + e⁻ → Mg_Hf–v_O(0)", "centre": "attractive", "energy_released_eV": {"HSE06": 4.89, "DD-r²SCAN": 5.19, "HISS": 5.21, "r²SCAN": 4.42}, "barrier_on_the_curves_eV": {"DD-r²SCAN": "over 2.5", "HISS": "over 2.5"}, "Marcus's_barrier_eV": {"HSE06": 2.46, "DD-r²SCAN": "over 2.5", "HISS": 2.24, "r²SCAN": "over 2.5"}, "emitted_light_eV": {"HSE06": 3.48, "DD-r²SCAN": 3.72, "HISS": 3.65, "r²SCAN": 3.25}, "its_width_at_0_K_eV": {"HSE06": 0.59, "DD-r²SCAN": 0.59, "HISS": 0.61, "r²SCAN": 0.57}, "doubts_on_the_cross_section": "In HSE06 the capture releases over three times its relaxation energy, where one vibration gives far too little, and other routes usually take over. The coupling along the line is very weak, as it is where symmetry forbids it, so other vibrations, or a band just past the edge, may carry the capture. An attractive centre often captures much faster through its hydrogen-like states.", "direct_multiphonon_cross_section_at_300_K_cm²": {"HSE06": "under 1e-24", "DD-r²SCAN": "under 1e-24", "HISS": "under 1e-24", "r²SCAN": "under 1e-24"}, "in_HSE06": {"coupling_eV_per_u½Å": 0.0025, "coupling_taken_at": "Mg_Hf–v_O(+1)", "Sommerfeld_factor_at_300_K": 9.2}}, "hole_capture": {"reaction": "Mg_Hf–v_O(0) + h⁺ → Mg_Hf–v_O(+1)", "centre": "neutral", "energy_released_eV": {"HSE06": 0.73, "DD-r²SCAN": 1.14, "HISS": 1.28, "r²SCAN": 0.04}, "barrier_rests_on_an_extended_curve_in": "HSE06, DD-r²SCAN and r²SCAN", "barrier_on_the_curves_eV": {"HSE06": 0.06, "DD-r²SCAN": 0.01, "HISS": 0.01}, "Marcus's_barrier_eV": {"HSE06": 0.06, "DD-r²SCAN": 0.01, "HISS": 0.01, "r²SCAN": 0.23}, "absorbed_light_that_frees_the_carrier_eV": {"HSE06": 2.14, "DD-r²SCAN": 2.61, "HISS": 2.84, "r²SCAN": 1.22}, "doubts_on_the_cross_section": "A value over 1.7e-14 cm² passes what s-wave scattering allows at 300 K, so it only shows that the capture is very fast.", "direct_multiphonon_cross_section_at_300_K_cm²": {"HSE06": 3.9e-15, "DD-r²SCAN": 2.1e-14, "HISS": 2.1e-14, "r²SCAN": 1e-17}, "its_range_among_the_hybrids_in_decades": 0.7, "in_HSE06": {"coupling_eV_per_u½Å": 0.035, "coupling_taken_at": "Mg_Hf–v_O(+1)", "Sommerfeld_factor_at_300_K": 1.0, "coefficient_at_300_K_cm³_per_s": 2.9e-08, "cross_section_cm²": {"150 K": 3.6e-15, "450 K": 4.2e-15}, "its_activation_energy_near_300_K_eV": 0.01}}, "agreement_between_methods": {"the_level_lies": {"in the gap's lower half": "HSE06, DD-r²SCAN, HISS and r²SCAN"}, "the_lower_barrier_on_the_curves_is": {"the hole's": "HSE06, DD-r²SCAN, HISS and r²SCAN"}, "the_electron's_capture_is": {"inverted": "HSE06, DD-r²SCAN, HISS and r²SCAN"}, "the_hole's_capture_is": {"not inverted": "HSE06, DD-r²SCAN, HISS and r²SCAN"}, "range_of_λ_among_the_hybrids_as_percent_of_its_mean": 15}, "atoms_in_HSE06": {"orbital_that_takes_the_carrier": "By Löwdin's projections at x = 0.5 and one k-point, which can make like atoms differ, it has 66% on O6 (mostly p) and 10% on O10 (mostly p), and 4% on the half of the atoms that is furthest from the defect.", "bonds_and_near_distances_that_change_most_Å_from_+1_to_0": ["O6–Zr3 2.155 → 1.978", "Zr2–O6 2.265 → 2.098", "O11–Zr3 2.143 → 2.284", "O7–Mg1 2.312 → 2.449", "O10–Zr4 2.291 → 2.170", "O6–Mg1 2.207 → 2.130", "Zr1–Mg1 4.122 → 4.175", "Hf1–Mg1 4.240 → 4.212"], "shortest_distances_between_a_vacancy's_neighbours_Å": ["Zr–Hf 3.82 → 3.82 (3.43 in the perfect crystal)", "Zr–Mg 4.12 → 4.17 (3.72 in the perfect crystal)", "Hf–Mg 4.24 → 4.21 (3.77 in the perfect crystal)"], "columns": "atom | place at x = 0, in Å from the defect's middle | move to x = 1, in Å | moments at x = 0 and 1, in μB | Bader charges likewise", "nearest_atoms": ["Mg1 | 0.52 -0.98 0.39 | 0.02 0.07 0.12 | 0.01 0.00 | 1.77 1.76", "O1 | 1.51 -2.17 -0.96 | -0.02 0.02 0.02 | 0.00 0.00 | -1.43 -1.43", "O2 | 1.68 -2.10 1.66 | 0.00 -0.03 0.01 | 0.00 0.00 | -1.41 -1.42", "O3 | -0.97 -1.71 1.61 | -0.03 -0.03 -0.01 | 0.02 0.00 | -1.41 -1.41", "O4 | 1.86 0.40 -0.48 | 0.04 -0.01 0.03 | 0.01 0.00 | -1.43 -1.44", "O5 | -1.20 2.99 -0.90 | -0.02 0.01 -0.02 | 0.00 0.00 | -1.41 -1.41", "O6 | 0.92 0.35 2.11 | 0.00 -0.05 0.11 | 0.78 0.00 | -0.88 -1.39", "O7 | -1.21 -1.69 -0.98 | -0.02 -0.01 -0.01 | 0.00 0.00 | -1.41 -1.40", "Zr1 | 0.14 2.06 -2.37 | -0.02 0.01 -0.01 | 0.00 0.00 | 2.71 2.70", "Hf1 | -2.45 2.04 0.43 | 0.00 0.01 0.00 | 0.00 0.00 | 2.74 2.74", "O8 | -3.04 0.33 -0.42 | 0.00 0.01 0.00 | 0.00 0.00 | -1.39 -1.39", "O9 | -1.62 0.97 2.02 | -0.06 -0.01 0.01 | 0.03 0.00 | -1.36 -1.38", "Zr2 | 2.72 -0.78 2.91 | -0.07 0.09 -0.03 | 0.00 0.00 | 2.73 2.73", "Zr3 | -0.03 2.11 2.90 | 0.07 -0.16 -0.03 | 0.00 0.00 | 2.74 2.73", "O10 | 3.41 0.94 2.08 | 0.13 0.04 0.01 | 0.09 0.00 | -1.33 -1.37", "O11 | -1.25 3.36 4.14 | 0.01 -0.01 0.00 | 0.00 0.00 | -1.39 -1.39", "Zr4 | 5.29 2.00 2.85 | 0.01 -0.01 -0.01 | 0.00 0.00 | 2.74 2.74"]}, "curves_in_HSE06": {"columns": "x | Q in u½Å | the cell's energy in eV above its own minimum, of Mg_Hf–v_O(+1) | of Mg_Hf–v_O(0). Brackets mark a point that the curve leaves out, as one charge's electrons are changing their state there or before it, and a dash one that wasn't obtained.", "points": ["-1.64 | -4.52 | 2.600 | 6.840", "-1.20 | -3.31 | 1.398 | 4.909", "-0.78 | -2.16 | 0.598 | 3.335", "-0.38 | -1.05 | 0.141 | 2.068", "0.00 | 0.00 | 0.000 | 1.126", "0.25 | 0.69 | 0.061 | 0.650", "0.50 | 1.38 | 0.240 | 0.297", "0.75 | 2.07 | 0.522 | 0.076", "1.00 | 2.75 | (0.809) | 0.000", "1.34 | 3.69 | (0.952) | 0.152", "1.67 | 4.61 | – | 0.616", "2.00 | 5.51 | – | 1.417", "2.33 | 6.42 | – | 2.620"]}, "host_crystal": {"primitive_cell_Å": ["0.0000 5.0511 0.0000", "-0.0077 0.0000 5.0781", "5.2654 0.0000 -0.0080"], "supercell_matrix": [[-2, 1, -1], [1, -2, -1], [-1, -2, 1]], "nearest_image_Å": 12.5, "means_over_directions_in_r²SCAN": {"optical_permittivity": 4.88, "static_permittivity": 23.6, "mean_longitudinal_optical_phonon_meV": 83}, "masses_of_one_band_and_valley_in_HSE06": {"electron": {"density_of_states": 1.8, "harmonic_mean": 1.8}, "hole": {"density_of_states": 2.5, "harmonic_mean": 1.7}}}, "notes_on_the_results": {"notes_with_values_in_HSE06_unless_they_name_another_method": ["Mg_Hf–v_O(+1) is never the lowest charge (a negative U), by at least 0.30 eV: +2 and 0 are equal at 1.03 eV from the valence band's edge.", "With no defect, this host traps two holes in HSE06 as an O–O bond, and this level is little deeper than that, if at all. "]}, "run_times": ["HSE06 relaxation and search for lower electronic states in our DFT code, 3 runs (143 atoms): 28 to 33 s each on one H100.", "HSE06 in our DFT code: both charges' relaxations, the points of both curves, and the searches for lower electronic states (143 atoms): 218 s on one H100.", "HSE06 relaxation of the perfect supercell, and band edges in the primitive cell, in our DFT code (144 atoms): 24 s on one H200.", "HSE06 electron–phonon couplings with the band edges in our DFT code (143 atoms): 109 s on one H100.", "DD-r²SCAN in our DFT code: both charges' relaxations, the points of both curves, and the searches for lower electronic states (143 atoms): 263 s on one H100.", "DD-r²SCAN relaxation of the perfect supercell, and band edges in the primitive cell, in our DFT code (144 atoms): 24 s on one H200.", "HISS in our DFT code: both charges' relaxations, the points of both curves, and the searches for lower electronic states (143 atoms): 292 s on one H100.", "HISS relaxation of the perfect supercell, and band edges in the primitive cell, in our DFT code (144 atoms): 34 s on one H200.", "r²SCAN in our DFT code: both charges' relaxations, the points of both curves, and the searches for lower electronic states (143 atoms): 918 s on 32 vCPUs (Intel Xeon 6975P-C).", "r²SCAN relaxation of the perfect supercell, and band edges in the primitive cell, in our DFT code (144 atoms): 17 s on 32 vCPUs (AMD EPYC)."]}